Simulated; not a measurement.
{"formula": "MnZr2TiS6", "space_group": "R3", "property": "magnetic moments under pressure", "method": {"name": "r²SCAN, from cells of slightly less and more volume with the shape and atoms relaxed, at 0 K", "program": "dft", "known_error": "In our tests of r²SCAN on three strongly magnetic metals, the net moment's fall with pressure was within 12% of the measured one in two of them, but three times too small in YFe₂, and in 29 crystals whose d ln m/d ln V was 1 or more, another meta-GGA found no magnetic order in half, and typically differed by a factor of two in the rest."}, "notes": ["The remaining notes are on the crystal's structure and ground state.", "Without a U, r²SCAN can turn an insulating sulfide or selenide with moments into a metal, as r²SCAN did GaV₄S₈ in our tests, though most such metals had no gap in HSE06 either.", "r²SCAN can give a metal moments that are too large, or that the real one lacks, and can choose the wrong order."], "caution": "The crystal's structure or ground state is in some doubt; see the notes after the results.", "values": {"log_moment_slope_with_log_volume": 0.61, "hydrostatic_bulk_modulus_GPa": 81.2}, "structure": {"cell": {"a": 6.316, "c": 17.599}, "sites": [["Mn", "3a", 0, 0, 0], ["Zr", "3a", 0, 0, 0.1832], ["Zr", "3a", 0, 0, 0.6861], ["Ti", "3a", 0, 0, 0.5071], ["S", "9b", 0.015, 0.3498, 0.2606], ["S", "9b", 0.0108, 0.682, 0.0946]], "relaxed_in": "r²SCAN", "starting_structure": "a calculated one from the Alexandria database"}, "ground_state": {"method": "r²SCAN", "program": "dft", "energy_above_hull_meV_per_atom": 77, "magnetic_order": "ferrimagnetic", "kind_of_order_is_decided_in_this_method": false}, "notes_on_the_results": {"notes": ["With 2% less and more volume (steps of 0.02 in ln V), and the shape and atoms relaxed, in the same magnetic order, the pressure changes by +1.69 and −1.56 GPa, which is a bulk modulus of 81.2 GPa. Each 1% of volume changes a by 0.37% and c by 0.25%.", "The integral of the spin density's size, which is 0.64 μB per atom, changes by −1.27% when squeezed and by +1.15% when stretched, so d ln m/d ln V is 0.61. The net moment doesn't change.", "The remaining notes are on the crystal's structure and ground state.", "The magnetic order is undecided, since the states that were compared may fill their orbitals differently.", "A distortion to a lower symmetry strains the crystal by up to 0.3% and shifts atoms by up to 0.05 Å, which is averaged out in the structure that is given."]}, "run_times": {"this_property": ["r²SCAN relaxation in a fixed cell, 9 runs (10 atoms, 448 k-points, spin-polarised): from 49 s (3 steps) to 7.0 min (4 steps) on 16 vCPUs, summing to 34 min."]}}